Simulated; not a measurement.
{"material": "amorphous Zr₅₀N₃₅Ta₁₀Si₅", "nominal_atomic_percent": {"N": 35.0, "Si": 5.0, "Ta": 10.0, "Zr": 50.0}, "how_its_cells_were_made": "The learned potential PET-MAD-S 1.6 cooled 6 melts of about 100 atoms (starting temperature 4000 to 4400 K) at 90 to 260 K/ps, with its pressure corrected to DFT's, to 45% of their starting temperature, and then to 300 K in a few ps. VASP, in r²SCAN at one k-point, without spin, then relaxed each glass's atoms and volume at 0 K. Springs keep nitrogen atoms from pairing while a cell is hot, so a real melt might lose that nitrogen as gas. So fast a quench leaves more disorder than a real glass has, and the composition may really crystallise or unmix. A quench can leave far fewer Si–N bonds than a sputtered film has.", "cell": "Number 2 of 6. One cell's values scatter about the glass's.", "atoms_in_the_cell": {"N": 36, "Si": 5, "Ta": 10, "Zr": 51}, "structure": {"method": "A learned potential's quench, relaxed in r²SCAN by VASP.", "cubic_cell_side_angstrom": 11.687, "positions_angstrom": {"N": [[4.94, 8.48, 6.07], [9.76, 8.87, 10.7], [7.81, 0.25, 4.59], [1.77, 3.69, 1.28], [8.47, 7.14, 8.12], [5.88, 0.08, 10.05], [11.28, 10.39, 7.18], [3.84, 5.3, 6.75], [4.67, 10.41, 3.82], [6.34, 7.88, 11.61], [4.28, 2.67, 10.29], [5.83, 8.9, 8.85], [10.64, 0.24, 4.37], [1.29, 2.71, 9.17], [3.23, 0.09, 8.67], [8.7, 3.02, 5.65], [0.93, 7.54, 0.04], [6.74, 2.74, 8.05], [2.83, 2.29, 4.11], [5.66, 11.58, 6.87], [2.42, 10.31, 6.2], [11.02, 4.95, 0.83], [5.2, 5.49, 9.13], [3.74, 8.79, 0.38], [10.27, 3.54, 9.51], [5.74, 7.27, 2.99], [5.69, 10.94, 1.0], [2.83, 0.22, 0.32], [5.5, 3.59, 5.25], [5.77, 4.84, 0.31], [1.1, 3.8, 5.53], [8.58, 6.04, 10.95], [8.23, 4.2, 2.05], [0.65, 0.01, 9.75], [1.73, 11.56, 3.52], [6.82, 6.0, 5.65]], "Si": [[9.37, 8.02, 2.24], [9.0, 0.48, 8.97], [10.09, 1.09, 0.68], [11.29, 6.5, 7.18], [1.81, 6.79, 3.54]], "Ta": [[1.91, 4.19, 3.52], [1.27, 5.82, 1.16], [10.57, 3.8, 5.09], [0.73, 11.45, 0.1], [10.9, 1.6, 9.92], [9.76, 10.08, 0.62], [6.66, 3.18, 1.26], [11.56, 0.01, 2.57], [4.87, 1.11, 0.1], [8.77, 2.93, 7.96]], "Zr": [[1.32, 0.13, 7.66], [7.56, 7.42, 4.11], [0.21, 3.59, 7.62], [3.21, 4.16, 8.92], [4.04, 7.1, 7.99], [9.26, 3.77, 11.67], [6.69, 7.77, 7.14], [6.87, 9.18, 1.64], [3.52, 10.48, 1.85], [10.46, 6.98, 11.67], [3.44, 0.24, 4.83], [3.9, 7.34, 1.96], [2.06, 9.0, 10.79], [2.49, 1.34, 10.16], [10.82, 10.16, 9.36], [0.48, 4.04, 10.76], [0.41, 10.38, 5.11], [9.84, 0.46, 6.37], [7.01, 10.74, 8.41], [5.29, 9.73, 10.82], [3.76, 3.97, 0.52], [7.63, 0.36, 11.46], [8.85, 5.63, 6.33], [3.37, 8.83, 4.8], [6.31, 10.22, 5.27], [6.25, 0.29, 2.86], [4.79, 2.81, 3.37], [9.94, 5.35, 2.74], [4.76, 6.54, 10.94], [9.06, 1.79, 3.38], [5.9, 4.62, 7.17], [2.39, 1.59, 2.07], [9.11, 10.28, 3.79], [9.58, 8.83, 6.9], [1.18, 8.65, 7.34], [11.53, 2.97, 1.89], [1.88, 5.78, 6.1], [6.17, 3.79, 10.07], [0.73, 1.74, 4.79], [4.07, 10.14, 7.63], [7.93, 8.07, 10.04], [7.39, 4.25, 4.12], [9.6, 5.55, 9.12], [4.83, 5.9, 4.65], [1.17, 6.55, 9.53], [6.69, 1.71, 5.87], [0.47, 8.79, 1.95], [11.03, 7.49, 4.64], [4.96, 1.39, 8.46], [3.36, 3.21, 6.02], [7.35, 6.17, 1.02]]}}, "density": {"method": "The volume that VASP's r²SCAN gave after the learned potential's quench.", "known_error": "Against 31 measured amorphous metals it was 3% high on average, and its root-mean-square error in a change was 9%.", "g_per_cm3": 7.39}, "resistivity": {"method": "Calculated by the Kubo–Greenwood formula, in r²SCAN without spin, by our plane-wave PAW DFT code, at 500 eV on a shifted 3×3×3 mesh. The formula's delta function is broadened to a half-width of 0.1 eV at 1/e of its height. The conductivity is averaged over the axes. The structure is VASP's relaxed one, with no thermal motion, so the temperature enters only by the Fermi function. Spin–orbit coupling, localisation beyond the cell, and a real sample's impurities, voids and surfaces are left out.", "known_error": "It narrowly missed our bar on 93 measured amorphous metals with under 40% of Mn, Fe and Co. It was about 10% low on average, and the root-mean-square error of the logarithm was 26% (32% among films), against 53% for one constant. By a split made afterwards, the 71 that are based on transition metals give 21% against 28%, with 83% of clearly different pairs in the right order, where our bar is 85%. All ten that measure over 300 µΩ cm came out at 0.4 to 0.7 of that. Only one of the 93 held nitrogen, and none was a boride or phosphide of an early transition metal.", "at_300_k_microohm_cm": 260.0, "at_other_broadenings_microohm_cm": {"0.05 eV": 277.0, "0.2 eV": 234.0, "0.4 eV": 226.0}, "notes_on_the_results": {"cautions": ["The ten checked alloys that were calculated at over 200 µΩ cm came out at 0.5 to 1.4 of their measured values, and mostly too low."]}}, "density_of_states": {"method": "Our sums over the same levels, in r²SCAN without spin, by our plane-wave PAW DFT code, each broadened by exp(−x²/s²) with s = 0.15 eV, and counting both spins.", "known_error": "It wasn't checked against measurements. A measured Sommerfeld coefficient is larger than the bare one, by the electrons' coupling to vibrations and spins.", "at_the_fermi_level_per_ev_and_atom": 0.45}, "run_times": ["r²SCAN ground state and Kubo–Greenwood sums in our DFT code (102 atoms): 215 s on 16 vCPUs (AMD EPYC)."]}